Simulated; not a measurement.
{"material": "amorphous Si₂₈Ge₁₉Se₄₀S₁₃", "nominal_atomic_percent": {"Ge": 19.0, "S": 13.0, "Se": 40.0, "Si": 28.0}, "how_its_cells_were_made": "A learned potential (a NEP) cooled 6 melts of about 100 atoms (starting temperature 1200 K) at 0.7 K/ps, under 0.3 GPa, and another, PET-MAD, annealed them. VASP, in r²SCAN+rVV10 without spin, then relaxed each glass's atoms and volume at 0 K. The melts were cooled under a load, which was chosen to bring six trial glasses near their measured densities. So fast a quench leaves more disorder than a real glass has, and the composition may really crystallise or unmix.", "cell": "Number 3 of 6. One cell's values scatter about the glass's.", "atoms_in_the_cell": {"Ge": 19, "S": 13, "Se": 40, "Si": 28}, "structure": {"method": "A learned potential's quench, last relaxed in r²SCAN+rVV10 by our DFT code.", "cubic_cell_side_angstrom": 14.132, "positions_angstrom": {"Ge": [[12.33, 4.88, 12.19], [0.65, 11.48, 8.98], [10.12, 7.47, 12.41], [8.23, 14.11, 1.21], [1.3, 5.88, 4.9], [12.98, 8.47, 6.09], [9.51, 8.98, 8.31], [2.45, 2.08, 4.21], [0.58, 3.99, 12.99], [12.13, 7.13, 11.0], [4.73, 13.88, 2.08], [6.79, 0.62, 3.08], [11.48, 9.06, 9.69], [10.99, 9.86, 6.59], [8.36, 8.33, 4.28], [8.99, 12.19, 3.92], [4.73, 12.56, 5.74], [12.32, 11.09, 8.39], [4.6, 0.68, 6.86]], "S": [[0.5, 4.91, 1.04], [8.12, 1.7, 10.55], [0.51, 13.73, 1.95], [11.62, 6.4, 3.22], [6.45, 9.59, 4.44], [13.35, 10.57, 12.15], [2.7, 11.87, 13.97], [11.71, 9.85, 2.88], [8.86, 12.56, 9.44], [1.54, 5.49, 11.48], [10.62, 3.61, 11.34], [13.13, 8.08, 0.32], [4.34, 7.19, 2.75]], "Se": [[0.51, 0.2, 12.74], [2.62, 7.78, 0.0], [6.98, 13.91, 13.31], [11.96, 1.89, 0.96], [11.77, 0.11, 10.66], [8.25, 6.96, 8.25], [9.86, 9.68, 13.28], [3.55, 1.2, 0.6], [13.34, 2.89, 8.73], [4.54, 7.53, 9.41], [0.75, 8.2, 9.03], [6.04, 5.95, 5.63], [11.59, 12.61, 0.24], [7.08, 9.78, 11.12], [3.39, 10.66, 10.52], [13.24, 6.09, 6.52], [2.75, 2.25, 6.52], [8.06, 6.3, 11.98], [11.97, 0.22, 6.9], [4.91, 0.35, 9.21], [2.66, 7.51, 6.06], [3.28, 13.85, 4.02], [10.04, 3.58, 7.55], [1.08, 13.94, 8.87], [12.72, 3.06, 4.8], [5.26, 2.97, 11.74], [8.2, 3.1, 14.07], [8.98, 3.42, 3.79], [10.74, 13.87, 3.73], [6.38, 3.69, 8.09], [5.39, 3.97, 2.68], [6.15, 10.72, 7.88], [7.93, 6.91, 2.39], [8.19, 0.64, 6.49], [5.59, 9.93, 0.69], [3.33, 10.54, 3.25], [1.65, 11.09, 6.71], [0.8, 7.86, 3.14], [8.28, 11.77, 1.7], [10.82, 5.68, 14.09]], "Si": [[10.91, 12.21, 10.03], [13.14, 0.59, 8.85], [13.23, 0.05, 0.39], [5.29, 9.67, 9.72], [10.6, 0.11, 1.48], [8.21, 6.59, 6.0], [10.12, 10.07, 4.35], [1.1, 8.94, 6.88], [6.44, 2.12, 6.39], [13.61, 8.44, 12.37], [9.6, 4.7, 5.6], [6.03, 6.05, 3.36], [12.72, 8.17, 3.74], [6.15, 2.16, 9.78], [11.79, 5.15, 4.96], [11.97, 2.5, 6.93], [8.02, 10.62, 9.19], [7.1, 13.33, 5.0], [1.64, 7.52, 12.1], [9.33, 4.55, 12.72], [0.7, 6.99, 0.96], [7.15, 1.89, 12.44], [1.91, 13.8, 0.32], [2.66, 8.51, 10.25], [5.11, 9.19, 2.82], [4.15, 11.58, 1.37], [6.78, 2.81, 4.12], [11.25, 10.46, 11.61]]}}, "density": {"method": "The volume that VASP's r²SCAN+rVV10 gave after the learned potential's quench.", "known_error": "It was about 4% under the measured density in 32 chalcogenide glasses and films.", "g_per_cm3": 3.38}, "thermal_conductivity": {"method": "Calculated by the harmonic theory of Allen and Feldman, in r²SCAN+rVV10 without spin, by our plane-wave PAW DFT code. That relaxed the cell's atoms again at its volume, to 0.003 eV/Å, and found its force constants by perturbation theory, at 300 eV and Γ. They were interpolated to 4×4×4 wavevectors, with the long-ranged forces of the Born charges. A mode's diffusivity sums its couplings to the others by the heat flux, and we gave that sum's delta function a Gaussian's standard deviation of 0.57 meV, which is four spacings of the lower half of the modes. The modes have Bose–Einstein statistics, and the structure is frozen at every temperature. Anharmonicity, the long free paths of sound waves, any electrons' heat and a film's interfaces are left out.", "known_error": "It usually reads low, and it failed its check on changes. For about 35 chalcogenide glasses and films at room temperature, it gave a median of about 0.75 of the measured value, and 0.6 to 1.15 for eight in ten. Most bulk selenides read about 0.7, as did Ge₂Sb₂Te₅, the best-measured film, while one laboratory's films and two Te-rich glasses mostly read high. It followed the changes among bulk Ge–Ga–Se glasses, but among like tellurides it did worse than assuming none. Other temperatures are unchecked, and many such glasses soften or crystallise below 600 K.", "at_300_k_w_per_m_k": 0.167, "along_x_y_and_z_at_300_k_w_per_m_k": [0.187, 0.166, 0.149], "by_temperature_w_per_m_k": {"100 K": 0.14, "150 K": 0.153, "200 K": 0.161, "250 K": 0.165, "300 K": 0.167, "400 K": 0.17, "500 K": 0.172, "600 K": 0.173}}, "dielectric_response": {"method": "Perturbation theory in r²SCAN+rVV10 by our DFT code, on one shifted k-point, with the ions' part from the harmonic modes at Γ. One soft mode can dominate that part in a cell.", "known_error": "These weren't checked against measurements, and defect levels in a quenched cell's gap can inflate them. In 99 chalcogenide cells the electronic constant was a median 6% above that of a method in VASP, and the static one 9%.", "electronic_dielectric_constant": 6.05, "static_dielectric_constant": 7.72, "mean_born_charges_e": {"Ge": 0.95, "S": -1.46, "Se": -1.28, "Si": 1.87}}, "run_times": ["r²SCAN+rVV10 relaxation, perturbation theory with a field and Allen–Feldman sums in our DFT code (100 atoms): 696 s on 16 vCPUs (AMD EPYC)."]}